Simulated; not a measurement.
{"formula": "C6H4IN3", "space_group": "P2_1/c", "property": "relaxed structure and formation energy", "method": {"name": "r²SCAN+rVV10", "program": "dft", "known_error": "On molecular and organic crystals with hydrogen in our tests, none with a Hubbard U, it put 14 formation energies 0.1 eV per atom below their measured enthalpies, and made volumes 5% too small, on average. Its competing phases and elements may have used any of our builds. Put on one zero, their energies agreed within 0.13 meV per atom in nine of ten, but about one magnetic run in fifty ended in another state."}, "notes": ["The values with spin–orbit coupling rest on a further run, with no atom moved. All the others leave it out.", "The hull is built from a list of measured and predicted phases of these elements, in the same method. Most of those were relaxed by a learned potential and then loosely by DFT, which in a few left the potential's cell as it was.", "The formation energy leaves out zero-point energy, which matters with so much hydrogen.", "The cohesive energy is relative to free atoms, and not to free molecules.", "An organic compound can lie far above the hull and still keep, since its bonds change only over high barriers.", "The groups are judged by their atoms' distances, and leave out bonds to metals.", "A label such as C1 counts that element's sites, in the structure's order.", "The formation energy is relative to graphite, H₂ molecules, N₂ molecules and solid I₂.", "In a crystal of molecules, the gap in r²SCAN+rVV10 was typically 35 to 45% narrower than by G₀W₀ in our tests."], "structure": {"cell": {"a": 6.475, "b": 13.359, "c": 7.592, "beta": 92.64}, "sites": [["C", "4e", 0.0337, 0.1498, 0.1197], ["C", "4e", 0.0494, 0.651, 0.9436], ["C", "4e", 0.1394, 0.1766, 0.632], ["C", "4e", 0.139, 0.0623, 0.1675], ["C", "4e", 0.1609, 0.6766, 0.4545], ["C", "4e", 0.1999, 0.7244, 0.9888], ["H", "4e", 0.0843, 0.573, 0.9683], ["H", "4e", 0.0857, 0.514, 0.6603], ["H", "4e", 0.2764, 0.6195, 0.4824], ["H", "4e", 0.3469, 0.7018, 0.05], ["N", "4e", 0.1787, 0.2239, 0.1589], ["N", "4e", 0.3303, 0.0865, 0.2273], ["N", "4e", 0.3589, 0.1838, 0.2248], ["I", "4e", 0.3663, 0.0709, 0.7032]], "relaxed_in": "r²SCAN+rVV10", "before_relaxation": {"source": "a measured one from the Crystallography Open Database", "space_group": "P2_1/c", "cell": {"a": 6.531, "b": 13.519, "c": 7.709, "beta": 93.29}, "sites": [["C", "4e", 0.0356, 0.1507, 0.1193], ["C", "4e", 0.0502, 0.6521, 0.9437], ["C", "4e", 0.1373, 0.1761, 0.6303], ["C", "4e", 0.1412, 0.065, 0.1676], ["C", "4e", 0.1601, 0.6773, 0.4538], ["C", "4e", 0.2011, 0.7254, 0.9886], ["H", "4e", 0.0815, 0.5845, 0.9662], ["H", "4e", 0.0871, 0.5001, 0.6594], ["H", "4e", 0.2617, 0.6282, 0.4784], ["H", "4e", 0.3297, 0.7067, 0.0424], ["N", "4e", 0.1783, 0.2243, 0.1579], ["N", "4e", 0.332, 0.0888, 0.2277], ["N", "4e", 0.359, 0.186, 0.2247], ["I", "4e", 0.3627, 0.0718, 0.7016]]}}, "values": {"formation_energy_eV_per_atom": 0.173, "energy_above_hull_meV_per_atom": 394, "cohesive_energy_eV_per_atom": 4.93, "band_gap_eV": 2.98, "gap_is_direct": false, "least_direct_gap_eV": 3.13, "density_g_per_cm3": 2.48, "volume_Å3_per_atom": 11.71, "magnetic_order": "none", "formation_energy_with_spin_orbit_eV_per_atom": 0.174, "band_gap_with_spin_orbit_eV": 2.97, "least_direct_gap_with_spin_orbit_eV": 3.11, "covalent_groups_of_non_metals_per_formula_unit": {"C6H4IN3": 1}, "dimensions_of_bonding": 0, "is_polar": false, "nearest_neighbours_Å": {"C–H": 1.08, "N–N": 1.31, "C–N": 1.34, "C–I": 2.09}, "neighbours": {"C1": "1 N at 1.39 Å and 2 C at 1.39 and 1.40 Å", "C2, C5 and C6": "1 H at 1.08 Å and 2 C at 1.37 to 1.41 Å (C–C–C 118 to 121°)", "C3": "1 N at 1.37 Å, 1 C at 1.37 Å (N–C–C 117°) and 1 I at 2.09 Å", "C4": "1 H at 1.08 Å, 1 N at 1.34 Å and 1 C at 1.39 Å (N–C–C 109°)", "H1, H2, H3 and H4": "1 C at 1.08 Å", "N1": "1 N at 1.36 Å and 2 C at 1.37 and 1.39 Å", "N2": "1 N at 1.31 Å and 1 C at 1.34 Å (N–N–C 111°)", "N3": "2 N at 1.31 and 1.36 Å (106° apart)", "I": "1 C at 2.09 Å"}, "lowest_mixture_of_other_formulas": [{"formula": "NH4I", "space_group": "P4/nmm", "share_of_atoms": 0.429, "formation_energy_eV_per_atom": -0.499, "structure_is_from": "the Materials Project"}, {"formula": "C", "share_of_atoms": 0.429}, {"formula": "N2", "space_group": "P4_2/mnm", "share_of_atoms": 0.143, "formation_energy_eV_per_atom": -0.047, "structure_is_from": "the Materials Project"}], "energy_above_that_mixture_meV_per_atom": 394}, "measured": ["Measured at 120 K: a = 6.531 Å, b = 13.519 Å, c = 7.709 Å and β = 93.29° (Journal of Organic Chemistry, 2009; COD 4024217). The relaxed volume is 3.5% smaller. In the measured cell, the relaxed fractional coordinates put every atom but H within 0.04 Å of its measured place, and every H within 0.19 Å. A measured place of H is often rough, above all where it was found with X-rays, which hardly see H and put it too near the atom that it is bonded to.", "Measured: volume 12.13 Å³/atom (120 K, diffraction)."], "notes_on_the_results": {"notes": ["DFT reaches this structure both by itself and after a learned potential has taken the relaxation's first steps. No distortion of lower symmetry was looked for, except any that an order of spins or orbitals brings, so the crystal may be unstable against one.", "The strongest bonds, judged by their lengths, form separate C₆H₄N₃I groups, and the shortest contact between those is H–H at 2.30 Å. Between atoms other than H it is N–I at 2.91 Å.", "Another structure of this formula, in space group Cmce, made of separate C₆H₄N₃I molecules whose atoms are bonded differently, lies 13 meV per atom above the crystal.", "The relaxed crystal is itself among the listed phases, and the Materials Project or the COD lists a sample in its space group.", "No moments survive from a start with parallel spins.", "The band gap is indirect, from a point near k = (0.02, 0, 0.34) to the zone-boundary point k = (0.5, 0, 0). The least direct gap lies at the zone-boundary point k = (0.5, 0, 0). Here k is in the reciprocal axes of the conventional cell."]}, "run_times": {"relaxation_and_ground_state": ["The learned potential PET-MAD, first guess at the structure, which DFT may not use (56 atoms): 40 s on 4 vCPUs (AMD EPYC).", "r²SCAN+rVV10 single point, 3 runs (56 atoms): from 12 s (20 k-points, spin-polarised) to 13 s (12 k-points) on 16 vCPUs, summing to 37 s.", "r²SCAN+rVV10 relaxation, 5 runs (56 atoms): from 9 s (18 k-points, 2 steps) to 36 s (20 k-points, 13 steps) on 16 vCPUs (AMD EPYC), summing to 90 s.", "r²SCAN+rVV10 single point with band energies, 3 runs (56 atoms, 18 k-points): from 10 s (bands at 20 k-points) to 15 s (bands at 48 k-points) on 16 vCPUs (AMD EPYC), summing to 37 s.", "r²SCAN+rVV10+SOC single point with band energies (56 atoms, 12 k-points, bands at 12 k-points): 23 s on 16 vCPUs (AMD EPYC).", "Together these used 53 vCPU-minutes."]}}